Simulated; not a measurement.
{"formula": "Al2W3O12", "space_group": "Pbcn", "property": "relaxed structure and ground state", "method": {"name": "BLYP", "program": "dft", "in_general": "The crystal is relaxed with density functional theory in a plane-wave PAW code, using BLYP, a GGA functional, with spin. DFT starts from a learned potential's guess (PET-MAD or PET-OMat) where that lies near the starting structure, and from the starting structure too where the guess goes far. A few collinear magnetic orders are tried wherever a moment survives, and the relaxation keeps the starting symmetry unless such an order lowers it. All this is at 0 K, for perfectly ordered crystals, without zero-point energy, spin–orbit coupling, a Hubbard U or long-range dispersion forces."}, "structure": {"cell": {"a": 12.972, "b": 9.247, "c": 9.32}, "sites": [["Al", "8d", 0.1177, 0.2502, 0.0314], ["W", "4c", 0, 0.5278, 0.25], ["W", "8d", 0.1442, 0.109, 0.3871], ["O", "8d", 0.0237, 0.1864, 0.4402], ["O", "8d", 0.0712, 0.3601, 0.8713], ["O", "8d", 0.0887, 0.415, 0.1532], ["O", "8d", 0.1398, 0.0829, 0.915], ["O", "8d", 0.1608, 0.1451, 0.1989], ["O", "8d", 0.2461, 0.1871, 0.4924]], "relaxed_in": "BLYP", "starting_structure": "a calculated one from the Materials Project", "before_relaxation": {"space_group": "Pbcn", "cell": {"a": 12.608, "b": 9.087, "c": 9.165}, "sites": [["Al", "8d", 0.1197, 0.2502, 0.035], ["W", "4c", 0, 0.524, 0.25], ["W", "8d", 0.1449, 0.1025, 0.3806], ["O", "8d", 0.02, 0.1808, 0.4262], ["O", "8d", 0.0644, 0.365, 0.8827], ["O", "8d", 0.0966, 0.4091, 0.1653], ["O", "8d", 0.14, 0.0914, 0.9075], ["O", "8d", 0.1708, 0.1366, 0.1924], ["O", "8d", 0.2445, 0.1818, 0.4933]]}}, "values": {"volume_Å3_per_atom": 16.44, "density_g_per_cm3": 4.74, "formation_energy_eV_per_atom": -2.651, "band_gap_eV": 4.34, "least_direct_gap_eV": 4.37, "magnetic_order": "none"}, "notes_on_the_results": {"notes": ["Relaxed Al₂W₃O₁₂: space group Pbcn, 68 atoms in the primitive cell, 16.44 Å³ per atom, 4.74 g/cm³", "Neighbours: Al has 6 O at 1.89 to 1.95 Å [AlO₆ octahedron]. W1 and W2 have 4 O at 1.79 to 1.80 Å [WO₄ tetrahedron]. O1, O2, O3, O4, O5 and O6 have 1 W at 1.79 to 1.80 Å and 1 Al at 1.89 to 1.95 Å (W–O–Al 148 to 169°). The shortest Al–W distance is 3.58 Å.", "Formation energy: −2.651 eV per atom, from fcc Al (space group Fm-3m), bcc W (space group Im-3m) and O₂ molecules.", "Magnetism: no moments survive from a start with parallel spins.", "Band gap (BLYP): 4.34 eV, indirect, from Γ to a point near k = (0, 0.42, 0). At their nearest, the two edges' k-points lie 0.28 Å⁻¹ apart. The least direct gap is 4.37 eV, at Γ. Here k is in the reciprocal axes of the conventional cell."]}, "run_times": {"this_calculation": ["The learned potential PET-MAD, first guess at the structure, which DFT may not use (68 atoms): 32 s on 4 vCPUs (AMD EPYC).", "BLYP single point, 2 runs (68 atoms): 16 s (36 k-points) and 20 s (8 k-points, spin-polarised) on 16 vCPUs (AMD EPYC).", "BLYP relaxation (68 atoms, 8 k-points, 6 steps): 18 s on 16 vCPUs (AMD EPYC).", "BLYP single point with band energies, 3 runs (68 atoms, 8 k-points): from 16 s (bands at 8 k-points) to 54 s (bands at 48 k-points) on 16 vCPUs, summing to 97 s.", "Together these used 42 vCPU-minutes."]}}